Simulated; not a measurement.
{"formula": "Rb2SeO4", "space_group": "Pnma", "property": "phonon spectrum", "method": {"name": "harmonic phonons by finite displacements in r²SCAN", "program": "The DFT code for the forces and phonopy 4.13 for the interpolation, with our own scripts for the force constants and sums", "known_error": "In our tests of r²SCAN on insulators without moments, the highest optical frequency at Γ, without any longitudinal shift, was typically 1.3% from the measured one (91 crystals) and the entropy at 298 K 1.2% (62), with nine in ten within about 6 and 4%, but one soft polar mode was 30% too low."}, "notes": ["The force constants are from frozen waves at 8 distinct wavevectors, on a superlattice that is at least 12 Å across.", "The LO–TO splitting is from Born charges and ε∞ found by perturbation theory with r²SCAN.", "The optical frequencies at Γ are without the shift of the longitudinal modes.", "The sums over the modes are given whether or not the crystal survives to each temperature, and leave out anharmonicity and thermal expansion.", "An instability between the calculated wavevectors could be missed, as could a weak one to a uniform strain.", "The Debye temperature is that of a Debye spectrum with the same mean frequency, and can lie far from the usual one, which rests on the sound waves.", "The dispersion's lines are in the reciprocal axes of the conventional cell, and run from Γ up to the wave that doubles the primitive cell. A point with * is interpolated, which is least sure for the lowest branches, and can make a real mode imaginary. At ζ = 0 the longitudinal modes have their shift for that direction.", "Wavevectors q are in the reciprocal axes of the conventional cell.", "The remaining notes are on the crystal's structure and ground state.", "The gap in r²SCAN is typically 20 to 30% too narrow, by our tests."], "caution": "The crystal's structure or ground state is in some doubt; see the notes after the results.", "structure": {"cell": {"a": 7.99, "b": 6.145, "c": 10.8}, "sites": [["Rb", "4c", 0.0107, 0.25, 0.2038], ["Rb", "4c", 0.3304, 0.25, 0.9111], ["Se", "4c", 0.2702, 0.25, 0.5791], ["O", "4c", 0.2001, 0.25, 0.435], ["O", "4c", 0.4759, 0.25, 0.5826], ["O", "8d", 0.1979, 0.0308, 0.6494]], "relaxed_in": "r²SCAN", "starting_structure": "a measured one from the Crystallography Open Database"}, "values": {"has_imaginary_modes": false, "highest_frequency_cm-1": 909, "optical_frequencies_at_gamma_cm-1": [31, 34, 46, 48, 49, 58, 58, 61, 62, 64, 64, 64, 70, 71, 71, 72, 73, 77, 78, 81, 82, 83, 83, 90, 92, 92, 93, 95, 96, 100, 102, 102, 104, 108, 108, 109, 111, 111, 114, 115, 120, 121, 123, 124, 128, 321, 325, 325, 325, 328, 331, 332, 333, 394, 398, 398, 399, 404, 405, 405, 407, 411, 415, 417, 429, 836, 836, 836, 836, 849, 855, 857, 858, 858, 858, 859, 870, 878, 880, 890, 892], "highest_longitudinal_frequency_at_gamma_cm-1": 909, "frequencies_at_zone_boundary_cm-1": {"q = (0, 0, 1/2)": [21, 21, 27, 27, 48, 48, 51, 51, 52, 52, 59, 59, 66, 66, 68, 68, 71, 71, 73, 73, 75, 75, 77, 77, 84, 84, 91, 91, 93, 93, 96, 96, 100, 100, 103, 103, 109, 109, 110, 110, 118, 118, 119, 119, 124, 124, 138, 138, 323, 323, 325, 325, 330, 330, 332, 332, 398, 398, 403, 403, 406, 406, 406, 406, 415, 415, 426, 426, 836, 836, 836, 836, 853, 853, 857, 857, 859, 859, 874, 874, 885, 885, 894, 894], "q = (1/2, 0, 0)": [33, 33, 36, 36, 47, 47, 56, 56, 58, 58, 62, 62, 63, 63, 71, 71, 74, 74, 75, 75, 75, 75, 83, 83, 87, 87, 88, 88, 92, 92, 95, 95, 100, 100, 101, 101, 105, 105, 108, 108, 109, 109, 119, 119, 126, 126, 139, 139, 323, 323, 328, 328, 328, 328, 331, 331, 397, 397, 400, 400, 400, 400, 404, 404, 423, 423, 429, 429, 836, 836, 837, 837, 851, 851, 858, 858, 858, 858, 868, 868, 888, 888, 901, 901], "q = (0, 1/2, 1/2)": [35, 35, 47, 47, 52, 52, 55, 55, 55, 55, 57, 57, 68, 68, 68, 68, 70, 70, 71, 71, 78, 78, 83, 83, 85, 85, 90, 90, 97, 97, 100, 100, 103, 103, 104, 104, 107, 107, 109, 109, 118, 118, 122, 122, 124, 124, 129, 129, 320, 320, 324, 324, 335, 335, 336, 336, 394, 394, 403, 403, 410, 410, 414, 414, 414, 414, 420, 420, 836, 836, 836, 836, 851, 851, 854, 854, 867, 867, 875, 875, 879, 879, 897, 897], "q = (0, 1/2, 0)": [36, 36, 40, 40, 53, 53, 55, 55, 60, 60, 63, 63, 65, 65, 66, 66, 73, 73, 74, 74, 78, 78, 83, 83, 86, 86, 88, 88, 95, 95, 97, 97, 101, 101, 101, 101, 109, 109, 114, 114, 120, 120, 121, 121, 123, 123, 128, 128, 320, 320, 324, 324, 334, 334, 337, 337, 394, 394, 404, 404, 410, 410, 412, 412, 418, 418, 418, 418, 836, 836, 836, 836, 852, 852, 854, 854, 867, 867, 873, 873, 881, 881, 896, 896], "q = (1/2, 0, 1/2)": [41, 41, 43, 43, 45, 45, 46, 46, 53, 53, 66, 66, 67, 67, 68, 68, 75, 75, 76, 76, 77, 77, 83, 83, 84, 84, 88, 88, 92, 92, 93, 93, 99, 99, 100, 100, 109, 109, 109, 109, 115, 115, 118, 118, 129, 129, 130, 130, 324, 324, 328, 328, 328, 328, 331, 331, 398, 398, 399, 399, 400, 400, 404, 404, 423, 423, 427, 427, 836, 836, 836, 836, 855, 855, 858, 858, 858, 858, 865, 865, 891, 891, 898, 898], "q = (1/2, 1/2, 0)": [52, 52, 52, 52, 56, 56, 56, 56, 64, 64, 64, 64, 69, 69, 69, 69, 76, 76, 76, 76, 83, 83, 83, 83, 86, 86, 86, 86, 92, 92, 92, 92, 101, 101, 101, 101, 106, 106, 106, 106, 118, 118, 118, 118, 127, 127, 127, 127, 324, 324, 324, 324, 335, 335, 335, 335, 398, 398, 398, 398, 404, 404, 404, 404, 424, 424, 424, 424, 836, 836, 836, 836, 853, 853, 853, 853, 872, 872, 872, 872, 888, 888, 888, 888], "q = (1/2, 1/2, 1/2)": [52, 52, 52, 52, 56, 56, 56, 56, 62, 62, 62, 62, 66, 66, 66, 66, 74, 74, 74, 74, 82, 82, 82, 82, 89, 89, 89, 89, 96, 96, 96, 96, 102, 102, 102, 102, 106, 106, 106, 106, 118, 118, 118, 118, 125, 125, 125, 125, 324, 324, 324, 324, 336, 336, 336, 336, 397, 397, 397, 397, 404, 404, 404, 404, 424, 424, 424, 424, 836, 836, 836, 836, 853, 853, 853, 853, 871, 871, 871, 871, 890, 890, 890, 890]}, "dispersion_cm-1": {"(ζ, 0, 0)": {"ζ = 0": [0, 0, 0, 31, 34, 46, 48, 49, 58, 58, 61, 62, 64, 64, 64, 70, 71, 71, 72, 73, 77, 78, 82, 83, 83, 84, 90, 92, 92, 93, 95, 96, 100, 102, 102, 104, 108, 108, 111, 111, 114, 114, 115, 121, 121, 123, 128, 155, 321, 325, 325, 325, 328, 331, 332, 333, 394, 398, 398, 399, 405, 405, 407, 411, 415, 417, 429, 431, 836, 836, 837, 837, 849, 855, 857, 858, 858, 858, 859, 878, 880, 890, 892, 909], "ζ = 1/4*": [19, 20, 33, 36, 39, 48, 50, 52, 57, 59, 60, 61, 63, 65, 67, 70, 71, 72, 74, 76, 76, 78, 83, 84, 86, 87, 87, 92, 92, 92, 93, 95, 98, 99, 101, 103, 107, 108, 109, 110, 111, 112, 117, 120, 124, 126, 130, 150, 322, 326, 326, 326, 327, 330, 331, 333, 394, 399, 399, 399, 400, 405, 406, 407, 417, 422, 429, 430, 836, 836, 837, 837, 850, 853, 858, 858, 858, 859, 861, 875, 884, 891, 893, 907], "ζ = 1/2": [33, 33, 36, 36, 47, 47, 56, 56, 58, 58, 62, 62, 63, 63, 71, 71, 74, 74, 75, 75, 75, 75, 83, 83, 87, 87, 88, 88, 92, 92, 95, 95, 100, 100, 101, 101, 105, 105, 108, 108, 109, 109, 119, 119, 126, 126, 139, 139, 323, 323, 328, 328, 328, 328, 331, 331, 397, 397, 400, 400, 400, 400, 404, 404, 423, 423, 429, 429, 836, 836, 837, 837, 851, 851, 858, 858, 858, 858, 868, 868, 888, 888, 901, 901]}, "(0, ζ, 0)": {"ζ = 0": [0, 0, 0, 31, 34, 46, 48, 49, 58, 58, 61, 64, 64, 64, 70, 71, 71, 71, 72, 73, 77, 78, 81, 82, 83, 83, 90, 92, 93, 95, 96, 97, 100, 102, 102, 104, 108, 108, 109, 111, 114, 115, 121, 121, 123, 124, 128, 146, 321, 325, 325, 325, 328, 331, 332, 333, 394, 398, 399, 404, 405, 405, 407, 411, 415, 417, 423, 429, 836, 836, 836, 837, 849, 855, 857, 858, 858, 859, 870, 878, 880, 890, 892, 899], "ζ = 1/4*": [21, 25, 31, 43, 44, 47, 51, 53, 56, 62, 63, 65, 65, 67, 68, 68, 71, 71, 73, 76, 77, 78, 78, 81, 84, 85, 87, 92, 94, 96, 96, 101, 102, 102, 103, 104, 105, 106, 108, 111, 118, 118, 119, 120, 125, 125, 128, 138, 320, 322, 324, 327, 329, 331, 333, 337, 394, 394, 400, 405, 407, 409, 412, 413, 413, 415, 422, 425, 836, 836, 836, 836, 850, 853, 856, 857, 863, 863, 871, 876, 880, 886, 892, 899], "ζ = 1/2": [36, 36, 40, 40, 53, 53, 55, 55, 60, 60, 63, 63, 65, 65, 66, 66, 73, 73, 74, 74, 78, 78, 83, 83, 86, 86, 88, 88, 95, 95, 97, 97, 101, 101, 101, 101, 109, 109, 114, 114, 120, 120, 121, 121, 123, 123, 128, 128, 320, 320, 324, 324, 334, 334, 337, 337, 394, 394, 404, 404, 410, 410, 412, 412, 418, 418, 418, 418, 836, 836, 836, 836, 852, 852, 854, 854, 867, 867, 873, 873, 881, 881, 896, 896]}, "(0, 0, ζ)": {"ζ = 0": [0, 0, 0, 31, 34, 47, 48, 49, 58, 58, 61, 62, 64, 64, 64, 70, 71, 71, 72, 77, 78, 78, 81, 82, 83, 83, 90, 92, 93, 94, 95, 96, 102, 102, 104, 105, 108, 109, 111, 111, 114, 115, 118, 121, 121, 124, 128, 149, 321, 325, 325, 325, 328, 331, 332, 333, 398, 398, 399, 404, 405, 405, 407, 408, 415, 417, 420, 429, 836, 836, 836, 837, 849, 857, 858, 858, 858, 859, 870, 878, 880, 890, 892, 895], "ζ = 1/4*": [11, 15, 26, 28, 34, 47, 50, 50, 56, 57, 61, 62, 63, 66, 66, 70, 70, 71, 72, 76, 77, 78, 79, 80, 81, 85, 89, 92, 93, 94, 95, 97, 98, 102, 103, 104, 108, 110, 110, 110, 116, 118, 119, 120, 121, 126, 129, 146, 322, 324, 325, 325, 328, 331, 332, 332, 398, 398, 400, 404, 405, 405, 406, 407, 415, 416, 422, 428, 836, 836, 836, 836, 850, 857, 857, 858, 858, 859, 871, 876, 882, 888, 893, 894], "ζ = 1/2": [21, 21, 27, 27, 48, 48, 51, 51, 52, 52, 59, 59, 66, 66, 68, 68, 71, 71, 73, 73, 75, 75, 77, 77, 84, 84, 91, 91, 93, 93, 96, 96, 100, 100, 103, 103, 109, 109, 110, 110, 118, 118, 119, 119, 124, 124, 138, 138, 323, 323, 325, 325, 330, 330, 332, 332, 398, 398, 403, 403, 406, 406, 406, 406, 415, 415, 426, 426, 836, 836, 836, 836, 853, 853, 857, 857, 859, 859, 874, 874, 885, 885, 894, 894]}}, "density_of_states": {"bin_width_cm-1": 50, "percent_of_modes": [6, 34, 17, 0, 0, 0, 10, 4, 11, 0, 0, 0, 0, 0, 0, 0, 5, 14, 0]}, "mean_frequency_cm-1": 302, "mean_frequency_by_element_cm-1": {"Rb": 79, "Se": 328, "O": 407}, "debye_temperature_of_the_mean_frequency_K": 579, "widest_gap_cm-1": 405, "branch_groups": [{"branches": 48, "range_cm-1": [0, 155], "kinetic_energy_percent": {"Rb": 50, "O": 36, "Se": 14}}, {"branches": 8, "range_cm-1": [320, 338], "kinetic_energy_percent": {"O": 100}}, {"branches": 12, "range_cm-1": [393, 431], "kinetic_energy_percent": {"O": 78, "Se": 22}}, {"branches": 4, "range_cm-1": [836, 837], "kinetic_energy_percent": {"O": 99}}, {"branches": 12, "range_cm-1": [849, 909], "kinetic_energy_percent": {"O": 79, "Se": 21}}], "zero_point_energy_meV_per_atom": 56.1, "vibrational_free_energy_meV_per_atom": {"50 K": 55, "100 K": 50, "200 K": 30, "298 K": 2, "600 K": -123, "1000 K": -344}, "vibrational_entropy_J_per_K_mol_atoms": {"50 K": 5.7, "100 K": 13.5, "200 K": 24.2, "298 K": 31.6, "600 K": 46.8, "1000 K": 58.9}, "isochoric_heat_capacity_J_per_K_mol_atoms": {"50 K": 9.0, "100 K": 13.4, "200 K": 17.5, "298 K": 19.9, "600 K": 23.1, "1000 K": 24.2}, "isochoric_specific_heat_at_298_K_J_per_g_K": 0.444, "mean_on_site_force_constant_N_per_m": {"Rb": 36, "Se": 959, "O": 245}, "rms_displacement_along_one_axis_at_298_K_Å": {"Rb": 0.146, "Se": 0.115, "O": 0.177}, "rms_displacement_along_one_axis_at_0_K_Å": {"Rb": 0.053, "Se": 0.043, "O": 0.078}, "rms_displacement_by_axis_at_298_K_Å": {"Rb": {"a": 0.136, "b": 0.154, "c": 0.148}, "Se": {"a": 0.111, "b": 0.121, "c": 0.113}, "O": {"a": 0.171, "b": 0.182, "c": 0.178}}}, "measured": ["Measured: standard entropy 200 J/(mol K) (orthorhombic, 298 K).", "Measured: standard entropy 232.3 J/(mol K) (powder, 298.15 K, derived from solubility and enthalpy data; possibly too large)."], "ground_state": {"method": "r²SCAN", "program": "dft", "energy_above_hull_meV_per_atom": 0, "magnetic_order": "none"}, "notes_on_the_results": {"notes": ["The zone's boundary is listed only where a wave doubles the cell. The softest mode there has 48% of its kinetic energy on Rb, 27% on O and 25% on Se, and moves the atoms mostly along b. O moves furthest.", "The remaining notes are on the crystal's structure and ground state.", "Learned potentials relaxed some other structures of this formula and put them higher, and DFT didn't calculate them, so one may still be lower."]}, "run_times": {"this_property": ["r²SCAN single point (28 atoms, 32 k-points): 25 s on 4 vCPUs (AMD EPYC).", "r²SCAN single point, 109 runs: from 12 s (28 atoms, 32 k-points) to 52 s (56 atoms, 16 k-points) on 16 vCPUs, summing to 41 min.", "r²SCAN DFPT permittivity and Born charges with their ground state (28 atoms, 24 k-points, further k-points of its own for the field's response): 67 s on 4 vCPUs (Intel Xeon Platinum 8259CL).", "phonopy, phonon spectrum and thermal properties from given force constants (28 atoms): 6 s on 4 vCPUs (AMD EPYC).", "phonopy, phonon density of states from given force constants (28 atoms): 3 s on 4 vCPUs (AMD EPYC).", "phonopy, phonon dispersion from given force constants (28 atoms): 2 s on 4 vCPUs (AMD EPYC).", "Together these used 11 vCPU-hours."]}}